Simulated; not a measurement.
{"formula": "KTl2BiBr6", "space_group": "R3", "property": "electric field gradients and quadrupole couplings", "method": {"name": "r²SCAN+rVV10", "program": "dft", "known_error": "In our tests on 74 crystals, 83 quadrupole couplings of various elements lay typically 10% from the measured ones, and within 25% four times in five, though small ones can be far off."}, "notes": ["The gradients are for atoms at rest. Vzz is the tensor's principal value of largest size. A coupling is the size of eQVzz/h, for the isotope's tabulated quadrupole moment Q (Stone, IAEA, INDC(NDS)-0833, 2021, and for Bi arXiv:2503.19488). A site's number counts its element's sites in the structure's order. The gradients are calculated with harder PAW data than usual, which can change the gradients at elements other than Bi by about a tenth.", "Spin–orbit coupling is left out, which can move the gradients at and beside Tl and Bi. In our tests it moved some heavy elements' by next to nothing, and Bi's in Bi₂Se₃ by over half.", "The remaining notes are on the crystal's structure and ground state.", "Without spin–orbit coupling, the gap in r²SCAN+rVV10 of a compound of Pb, Bi or Po can be far wider than the real one, as it is in PbTe and Bi₂Te₃.", "With spin–orbit coupling a gap in r²SCAN+rVV10 is usually too narrow, so it needn't be nearer the real one than the gap without."], "caution": "The crystal's structure or ground state is in some doubt; see the notes after the results.", "structure": {"cell": {"a": 8.225, "c": 19.026}, "sites": [["K", "3a", 0, 0, 0], ["Tl", "3a", 0, 0, 0.2212], ["Tl", "3a", 0, 0, 0.7373], ["Bi", "3a", 0, 0, 0.5134], ["Br", "9b", 0.0184, 0.738, 0.6071], ["Br", "9b", 0.0681, 0.3426, 0.1021]], "relaxed_in": "r²SCAN+rVV10", "starting_structure": "a calculated one from the Alexandria database"}, "values": {"sites": {"K": {"Vzz_1e21_V_per_m2": 1.15, "asymmetry": 0.0, "isotope": "39K", "quadrupole_coupling_size_MHz": 1.68, "highest_NQR_line_MHz": 0.838}, "Tl1": {"Vzz_1e21_V_per_m2": 5.74, "asymmetry": 0.0}, "Tl2": {"Vzz_1e21_V_per_m2": 2.85, "asymmetry": 0.0}, "Bi": {"Vzz_1e21_V_per_m2": 0.42, "asymmetry": 0.0, "Vzz_axis": "along c", "isotope": "209Bi", "quadrupole_coupling_size_MHz": 4.25, "highest_NQR_line_MHz": 0.708}, "Br1": {"Vzz_1e21_V_per_m2": 18.5, "asymmetry": 0.33, "isotope": "79Br", "quadrupole_coupling_size_MHz": 138, "highest_NQR_line_MHz": 70.2}, "Br2": {"Vzz_1e21_V_per_m2": 19.1, "asymmetry": 0.2, "isotope": "79Br", "quadrupole_coupling_size_MHz": 143, "highest_NQR_line_MHz": 71.8}}}, "ground_state": {"method": "r²SCAN+rVV10", "program": "dft", "energy_above_hull_meV_per_atom": 53, "magnetic_order": "none"}, "notes_on_the_results": {"notes": ["By Löwdin's projections, Bi's p orbital along the axis of Vzz holds 0.65 electrons, and the two across it 0.66 each on average. These counts move charge from anions to cations, so they compare only between sites with like neighbours, and to about 0.03 electron. In our tests an imbalance of under 0.2 electron followed the gradient poorly.", "The remaining notes are on the crystal's structure and ground state.", "The crystal's relaxation moved far from the starting structure."]}, "run_times": {"this_property": ["r²SCAN+rVV10 single point with electric field gradients (10 atoms, 5×5×5 k-mesh, 800 eV cutoff): 3.0 min on 4 vCPUs (Intel Xeon).", "r²SCAN+rVV10 single point (10 atoms, 5×5×5 k-mesh): 56 s on 4 vCPUs (Intel Xeon).", "Together these used 16 vCPU-minutes."]}}